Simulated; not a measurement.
{"formula": "Pd7Pt2Ga2", "space_group": "Imm2", "property": "relaxed structure and formation energy", "method": {"name": "r²SCAN", "program": "dft", "known_error": "On alloys and other crystals with few anions or none in our tests, it missed measured formation enthalpies by 0.05 eV per atom and volumes by 1.5% on average. Its competing phases and elements may have used any of our builds. Put on one zero, their energies agreed within 0.13 meV per atom in nine of ten, but about one magnetic run in fifty ended in another state."}, "notes": ["A learned potential took the relaxation's first steps, and DFT finished it. No distortion of lower symmetry was looked for, except any that an order of spins or orbitals brings, so the crystal may be unstable against one.", "The values with spin–orbit coupling rest on a further run, with no atom moved. All the others leave it out.", "The hull is built from a list of measured and predicted phases of these elements, in the same method. Most of those were relaxed by a learned potential and then loosely by DFT, which in a few left the potential's cell as it was.", "In our tests the cohesive energies of 22 transition metals missed by 0.4 eV per atom on average, and a compound carries its elements' errors in proportion.", "The states at the Fermi level are averaged over about 0.1 eV.", "A label such as Pd1 counts that element's sites, in the structure's order.", "The formation energy is relative to fcc Pd (ferromagnetic in r²SCAN, unlike the real metal; the moments lower that metal by about 10 meV per Pd atom), fcc Pt and α-Ga.", "Our list of phases has no other structure of this formula, so none was compared."], "structure": {"cell": {"a": 4.018, "b": 11.967, "c": 6.932}, "sites": [["Pd", "2a", 0, 0, 0], ["Pd", "4d", 0, 0.1534, 0.304], ["Pd", "4d", 0, 0.3401, 0.527], ["Pd", "4d", 0, 0.3405, 0.0821], ["Pt", "2a", 0, 0, 0.6032], ["Pt", "2b", 0, 0.5, 0.8048], ["Ga", "4d", 0, 0.1882, 0.8036]], "relaxed_in": "r²SCAN", "before_relaxation": {"source": "a calculated one from the Alexandria database", "space_group": "Imm2", "cell": {"a": 4.056, "b": 12.05, "c": 7.014}, "sites": [["Pd", "2a", 0, 0, 0], ["Pd", "4d", 0, 0.1534, 0.3045], ["Pd", "4d", 0, 0.3404, 0.5277], ["Pd", "4d", 0, 0.3413, 0.0827], ["Pt", "2a", 0, 0, 0.6036], ["Pt", "2b", 0, 0.5, 0.8047], ["Ga", "4d", 0, 0.189, 0.8045]]}}, "values": {"formation_energy_eV_per_atom": -0.346, "energy_above_hull_meV_per_atom": 32, "cohesive_energy_eV_per_atom": 4.5, "band_gap_eV": 0.0, "states_at_fermi_level_per_eV_per_atom": 0.6, "unenhanced_sommerfeld_coefficient_mJ_per_K2_per_mol_of_atoms": 1.42, "density_g_per_cm3": 12.7, "volume_Å3_per_atom": 15.15, "magnetic_order": "none", "formation_energy_with_spin_orbit_eV_per_atom": -0.342, "band_gap_with_spin_orbit_eV": 0.0, "states_at_fermi_level_with_spin_orbit_per_eV_per_atom": 0.58, "dimensions_of_bonding": 3, "is_polar": true, "nearest_neighbours_Å": {"Pd–Ga": 2.55, "Pt–Ga": 2.65, "Pd–Pt": 2.71, "Pd–Pd": 2.72}, "neighbours": {"Pd1": "2 Ga at 2.63 Å, 3 Pt (1 at 2.75 and 2 at 2.92 Å) and 6 Pd (4 at 2.78 and 2 at 2.79 Å)", "Pd2": "7 Pd (2 at 2.72, 4 at 2.78 and 1 at 2.79 Å), 3 Pt (2 at 2.72 and 1 at 2.77 Å) and 2 Ga at 2.76 Å [cuboctahedron]", "Pd3": "3 Ga (2 at 2.56 and 1 at 2.64 Å), 1 Pt at 2.71 Å and 8 Pd at 2.72 to 3.08 Å", "Pd4": "3 Ga (2 at 2.55 and 1 at 2.65 Å), 3 Pt (1 at 2.71 and 2 at 2.77 Å) and 6 Pd at 2.72 to 3.08 Å", "Pt1": "2 Ga at 2.65 Å, 7 Pd (1 at 2.75 and 6 at 2.77 Å) and 2 Pt at 2.88 Å", "Pt2": "10 Pd (4 at 2.71, 4 at 2.72 and 2 at 2.92 Å) and 2 Pt at 2.88 Å [cuboctahedron]", "Ga": "9 Pd at 2.55 to 2.76 Å and 1 Pt at 2.65 Å"}, "lowest_mixture_of_other_formulas": [{"formula": "Pd13Ga5", "space_group": "C2/m", "share_of_atoms": 0.654, "formation_energy_eV_per_atom": -0.558, "structure_is_from": "the Materials Project"}, {"formula": "PdPt", "space_group": "R-3m", "share_of_atoms": 0.273, "formation_energy_eV_per_atom": -0.04, "structure_is_from": "the Materials Project"}, {"formula": "Pd3Pt5", "space_group": "R-3m", "share_of_atoms": 0.073, "formation_energy_eV_per_atom": -0.036, "structure_is_from": "Alexandria"}], "energy_above_that_mixture_meV_per_atom": 32}, "notes_on_the_results": {"notes": ["No lower state came from starting with parallel or opposed spins."]}, "run_times": {"relaxation_and_ground_state": ["The learned potential PET-MAD, first guess at the structure, which DFT may not use (11 atoms): 15 s on 4 vCPUs (Intel Xeon).", "r²SCAN single point, 10 runs (11 atoms): from 14 s (225 k-points, light settings) to 35 s (540 k-points) on 4 vCPUs (AMD EPYC), summing to 3.9 min.", "r²SCAN single point, 4 runs (22 atoms, spin-polarised, light settings): from 27 s (120 k-points) to 65 s (150 k-points) on 16 vCPUs, summing to 3.1 min.", "r²SCAN relaxation, 2 runs (11 atoms): 17 s (243 k-points, 6 steps) and 25 s (540 k-points, 5 steps) on 16 vCPUs.", "r²SCAN single point with band energies (11 atoms, 300 k-points, bands at 233 k-points): 24 s on 16 vCPUs (AMD EPYC).", "r²SCAN single point with density of states (11 atoms, 135 k-points, 1,080-point k-mesh for the density of states): 13 s on 16 vCPUs (AMD EPYC).", "r²SCAN+SOC single point with density of states (11 atoms, 135 k-points, 1,080-point k-mesh for the density of states): 45 s on 16 vCPUs (AMD EPYC).", "Together these used 99 vCPU-minutes."]}}